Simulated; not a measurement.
{"formula": "TlCuRhCl6", "space_group": "C2", "property": "effective masses", "method": {"name": "r²SCAN+rVV10 without spin–orbit coupling or phonons, as the bare bands' conductivity masses, averaged over each edge's carriers at 300 K", "program": "The DFT code and BoltzTraP2 26.3.1"}, "notes": ["A carrier's mass is the harmonic mean over directions.", "The distance to the next band is the least at one k-point, among the states within 0.1 eV of the edge.", "A density-of-states mass is that of one band with both spins which would hold as many carriers.", "Spin–orbit coupling on its heavy atoms can change the masses markedly.", "The moments are held in their order, which a real crystal may have lost at 300 K. Another order, even of nearly the same energy, can halve or double a heavy mass.", "Coordinates of k are in the reciprocal axes of the conventional cell.", "The remaining notes are on the crystal's structure and ground state.", "r²SCAN binds monovalent Cu in halides too weakly against divalent Cu and the metal, by 0.3 to 0.5 eV for each Cu atom in our tests against measurement. So it makes the real CuCl, CuBr and CuI unstable, and halides with less Cu too stable.", "Without a U, the gap in r²SCAN+rVV10 of a compound with moments on an open d shell can be several times too narrow.", "r²SCAN+rVV10 can choose the wrong magnetic order, or give one to a crystal that really has none."], "caution": "Some of these results are doubtful; see the notes after them.", "values": {"electron_mass_mₑ": 4.7, "electron_masses_by_direction_mₑ": {"at 14° from the normal to the ab plane": 2.6, "along b": 6.7, "at 14° from a": 10}, "electron_density_of_states_mass_mₑ": 4.3, "effective_density_of_conduction_states_at_300_K_per_cm3": 2.2e+20, "conduction_bottom_at": "near k = (0.33, 0, −0.08)", "distance_to_the_next_conduction_band_of_its_spin_eV": 1.31, "distance_to_the_conduction_bottom_of_the_other_spin_eV": 1.25, "hole_mass_mₑ": 3.7, "hole_masses_by_direction_mₑ": {"at 3° from [101]": 2.1, "along b": 5.2, "at 11° from [10−1]": 7.2}, "hole_density_of_states_mass_mₑ": 2.5, "effective_density_of_valence_states_at_300_K_per_cm3": 1e+20, "valence_top_at": "zone-boundary point k = (0, 1, 0.5)", "distance_to_the_next_valence_band_of_its_spin_eV": 0.21, "distance_to_the_valence_top_of_the_other_spin_eV": 0.18}, "structure": {"cell": {"a": 6.078, "b": 10.804, "c": 7, "beta": 90.48}, "sites": [["Tl", "2a", 0, 0, 0], ["Cu", "2b", 0, 0.3335, 0.5], ["Rh", "2b", 0, 0.6721, 0.5], ["Cl", "4c", 0.1466, 0.5153, 0.3134], ["Cl", "4c", 0.1869, 0.8228, 0.3191], ["Cl", "4c", 0.1952, 0.1848, 0.2927]], "relaxed_in": "r²SCAN+rVV10", "starting_structure": "a calculated one from the Alexandria database"}, "ground_state": {"method": "r²SCAN+rVV10", "program": "dft", "energy_above_hull_meV_per_atom": 59, "magnetic_order": "ferromagnetic", "kind_of_order_is_decided_in_this_method": false}, "notes_on_the_results": {"notes": ["The gap of these bands, 0.39 eV, is well under HSE06's, 1.95, but HSE06 can overstate the gaps of such compounds, so either may be the nearer.", "The remaining notes are on the crystal's structure and ground state.", "The crystal's relaxation began in space group P312 with 9 atoms in the primitive cell, and didn't keep that symmetry.", "The magnetic order is undecided, since the lowest states are too close to rank with confidence."], "on_the_method": {"known_error": "We have no test on magnets or on bands as narrow as its electrons' and holes', whose masses depend strongly on the functional, and whose real carriers often hop as small polarons."}}, "run_times": {"this_property": ["r²SCAN+rVV10 single point with band energies, 6 runs (9 atoms, 180 k-points, spin-polarised): from 24 s (bands at 74 k-points) to 57 s (bands at 320 k-points) on 16 vCPUs (Intel Xeon), summing to 4.6 min.", "BoltzTraP2, band interpolation and Boltzmann transport (9 atoms, 6 bands, 588 irreducible k-points): 7 s on 4 vCPUs (Intel Xeon).", "Together these used 74 vCPU-minutes."]}}